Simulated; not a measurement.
{"formula": "Sr3Ga3TaSi2O14", "space_group": "P321", "property": "the electronic and static permittivities, Born charges and optical vibrations at Γ", "method": {"name": "the dielectric response, starting from the crystal as relaxed in r²SCAN+rVV10", "program": "our DFT code", "run_in": "r²SCAN+rVV10", "as_run": ["Our DFT code calculated the response to a field by perturbation theory in r²SCAN, and the vibrations at Γ from displacements in r²SCAN+rVV10, for the relaxed crystal."], "by_quantity": ["birefringence: r²SCAN, of the electrons alone, at long wavelengths; in size", "electronic permittivity: r²SCAN", "refractive index: r²SCAN, of the electrons alone, at long wavelengths"], "in_general": "Perturbation theory gives the electronic permittivity and, except in most magnets, the Born charges. Where it can't take the ground state's functional, another stands in. Harmonic vibrations give the ions' part. Against measurements, r²SCAN's electronic permittivity was typically 5% off (HSE06's 2%), at worst 31% high or 66% low, and the top frequency 3%. Across 120 crystals, r²SCAN's static permittivity was typically 4% off below 20, and 21% above. Our DFT code gives the electrons' response and force constants. A repeat uses VASP. Our own scripts take slopes where runs give only forces or Berry phases, impose symmetry and sum rules, find the modes, and apply Gonze and Lee's formulas."}, "notes": ["Our DFT code calculated the response to a field by perturbation theory in r²SCAN, and the vibrations at Γ from displacements in r²SCAN+rVV10, for the relaxed crystal."], "values": {"electronic_permittivity": "3.24 (in r²SCAN)", "static_permittivity": 13.8, "refractive_index": "1.799 (in r²SCAN)", "birefringence": "0.06 (in r²SCAN)", "lowest_optical_vibration_at_Γ_in_cm⁻¹": 65, "highest_vibration_at_Γ_without_the_longitudinal_shift_in_cm⁻¹": 1002, "highest_vibration_at_Γ_with_the_longitudinal_shift_in_cm⁻¹": 1037}, "structure": {"cell": {"a": 8.266, "c": 5.066}, "sites": [["Sr", "3e", 0.4295, 0, 0], ["Ga", "3f", 0.747, 0, 0.5], ["Ta", "1a", 0, 0, 0], ["Si", "2d", "1/3", "2/3", 0.5365], ["O", "2d", "1/3", "2/3", 0.2214], ["O", "6g", 0.0931, 0.2222, 0.2316], ["O", "6g", 0.1673, 0.6941, 0.6708]], "relaxed_in": "r²SCAN+rVV10", "starting_structure": "a measured one from the Crystallography Open Database"}, "notes_on_the_results": {"notes": ["Electronic permittivity ε∞, with the ions held: 3.16 in the plane of a and b and 3.38 along c, with a mean of 3.24. Well below the gap and above the vibrations, the mean gives a refractive index of 1.799, and the birefringence is 0.060, with the higher index for a field along c.", "Born charges in e, as means over directions, with their range over an element's sites: Sr +2.52, Ga +2.97, Ta +5.91, Si +3.12, O −2.20 to −1.83.", "Static permittivity, with the ions free and the cell held: 11.2 in the plane of a and b and 18.9 along c, with a mean of 13.8. Of the 10.5 that the ions add to the mean, 2.57 comes from the vibration at 65 cm⁻¹ (kinetic energy 70% O and 21% Sr) and 2.02 from that at 186 cm⁻¹ (55% O, 24% Ga and 14% Sr). The polar vibrations' mean frequency, weighted by what each adds and taken over inverse squares, is 109 cm⁻¹.", "Optical vibrations at Γ, without the longitudinal shift, run from 65 to 1002 cm⁻¹, and number 66. The lowest one's kinetic energy is 70% O and 21% Sr, and the highest one's 57% O and 43% Si. With the field that a long polar wave brings, the highest frequency in any direction is 1037 cm⁻¹."]}, "run_times": {"this_calculation": ["Our DFT code, r²SCAN+rVV10 finite-difference Γ-point phonons with their ground state (23 atoms, 36 k-points): 93 s on 16 vCPUs (AMD EPYC).", "Our DFT code, r²SCAN DFPT permittivity and Born charges with their ground state (23 atoms, 36 k-points, 36-point k-mesh for the density and further k-points of its own for the field's response): 13 s on 16 vCPUs (AMD EPYC).", "Together these used 28 vCPU-minutes."]}}